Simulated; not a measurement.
{"series": "Hf0.5Zr0.5O2 with 2 Si on cation sites and n uncompensated anion vacancies, in a cell of 32 formula units, stress-free", "what_changes": "the number n", "about": "These values are gathered from the members' own records, and the series may have further members that aren't given here. A pair of members is compared in the methods that have both. The methods disagree on it if two put it in opposite orders, each by more than any stated margin, and it's otherwise too close to tell if one is within that margin. Signs are counted likewise. A percentage is null where the mean size is within the margin. Agreement between methods doesn't show that they're right.", "quantities": [{"quantity": "the monoclinic (P2₁/c) phase's energy over the polar phase's, in meV per formula unit", "methods_and_checks": ["DFT, from structures that the learned potential PET-MAD proposed. Each semilocal functional has its own relaxations, and any other method is a single point on those of r²SCAN+rVV10. The nearest checks against measurements follow, for r²SCAN+rVV10. The tetragonal phase's energy over the monoclinic's at 0 K, against the heats of that change in hot HfO2 and ZrO2: 28% too high on 2 values (mark 30%); the change is 98% off. This missed our marks. Whether the dopants with which one lab found a high remanent polarisation (Y, La, Sr, Ba, Nd, Sm and Er) favour polar over monoclinic HfO2, at 6.25%, more than those with a low one (Al, Ga, In, Mg, Co and Ni): 42 of 42 pairs go the right way. This met our marks. The order within either group wasn't tested. Which way HfO2's phases move with more Y, Sr, Ba, Mg or Ce, against experiment: 5 of 6 go the right way. This met our marks. The wrong one is Mg's."], "members": [{"member": "n = 0 (Hf15Zr15Si2O64)", "r²SCAN+rVV10": -35.8, "r²SCAN": -49.4, "PBEsol": -50.5, "LDA": -41.1, "HSE06": -60.5}, {"member": "n = 1 (Hf15Zr15Si2O63)", "r²SCAN+rVV10": -35.5, "r²SCAN": -49.3, "PBEsol": -51.2, "LDA": -42.0, "HSE06": -61.0}, {"member": "n = 2 (Hf15Zr15Si2O62)", "note": "Its own record lists a doubt. The cell that is listed as the polar phase is strongly distorted, and lies 25% of the way to the tetragonal phase.", "r²SCAN": -39.4, "PBEsol": -39.6, "LDA": -29.8, "HSE06": -49.2}]}, {"quantity": "the tetragonal (P4₂/nmc) phase's energy over the polar phase's, in meV per formula unit", "methods_and_checks": ["DFT, from structures that the learned potential PET-MAD proposed. Each semilocal functional has its own relaxations, and any other method is a single point on those of r²SCAN+rVV10. The nearest checks against measurements follow, for r²SCAN+rVV10. The tetragonal phase's energy over the monoclinic's at 0 K, against the heats of that change in hot HfO2 and ZrO2: 28% too high on 2 values (mark 30%); the change is 98% off. This missed our marks. Whether the dopants with which one lab found a high remanent polarisation (Y, La, Sr, Ba, Nd, Sm and Er) favour polar over monoclinic HfO2, at 6.25%, more than those with a low one (Al, Ga, In, Mg, Co and Ni): 42 of 42 pairs go the right way. This met our marks. The order within either group wasn't tested. Which way HfO2's phases move with more Y, Sr, Ba, Mg or Ce, against experiment: 5 of 6 go the right way. This met our marks. The wrong one is Mg's."], "members": [{"member": "n = 0 (Hf15Zr15Si2O64)", "note": "Its own record lists a doubt. The cell that is listed as tetragonal is so only on average. It has distorted with the cell's own period, and only 67% of the Hf and Zr that could have eight bonds keep them. An undistorted tetragonal phase would lie higher.", "r²SCAN+rVV10": -24.9, "r²SCAN": -19.6, "PBEsol": -18.3, "LDA": -28.9, "HSE06": -19.6}, {"member": "n = 1 (Hf15Zr15Si2O63)", "note": "Its own record lists a doubt. The cell that is listed as tetragonal is so only on average. It has distorted with the cell's own period, and only 69% of the Hf and Zr that could have eight bonds keep them. An undistorted tetragonal phase would lie higher.", "r²SCAN+rVV10": -17.4, "r²SCAN": -12.7, "PBEsol": -8.8, "LDA": -20.3, "HSE06": -12.5}, {"member": "n = 2 (Hf15Zr15Si2O62)", "note": "Its own record lists a doubt. The cell that is listed as the polar phase is strongly distorted, and lies 25% of the way to the tetragonal phase. The cell that is listed as tetragonal is so only on average. It has distorted with the cell's own period, and only 58% of the Hf and Zr that could have eight bonds keep them. An undistorted tetragonal phase would lie higher.", "r²SCAN": -5.9, "PBEsol": -2.1, "LDA": -9.9, "HSE06": -5.4}]}, {"quantity": "the polar phase's gap, in eV", "methods_and_checks": ["DFT, from structures that the learned potential PET-MAD proposed. Each semilocal functional has its own relaxations, and any other method is a single point on those of r²SCAN+rVV10. The gap counts a defect's level. The nearest checks against measurements follow. The HSE06 gap, against a film of Hf0.5Zr0.5O2: 6% too high on 1 value (mark 10%). This met our marks."], "members": [{"member": "n = 0 (Hf15Zr15Si2O64)", "r²SCAN+rVV10": 4.49, "r²SCAN": 4.52, "PBEsol": 3.96, "LDA": 3.95, "HSE06": 5.63}, {"member": "n = 1 (Hf15Zr15Si2O63)", "r²SCAN+rVV10": 2.88, "r²SCAN": 2.9, "PBEsol": 2.53, "LDA": 2.45, "HSE06": 3.69}, {"member": "n = 2 (Hf15Zr15Si2O62)", "note": "Its own record lists a doubt. The cell that is listed as the polar phase is strongly distorted, and lies 25% of the way to the tetragonal phase.", "r²SCAN+rVV10": 1.58, "r²SCAN": 1.59, "PBEsol": 1.29, "LDA": 1.22, "HSE06": 2.2}], "agreement": {"margin": 0.03, "all methods": {"on_each_member's_sign": {"agree": 3, "disagree": 0}, "on_each_pair's_order": {"agree": 3, "disagree": 0}}, "r²SCAN against r²SCAN+rVV10": {"on_each_member's_sign": {"agree": 3, "disagree": 0}, "on_each_pair's_order": {"agree": 3, "disagree": 0}, "mean_difference": 0.02, "mean_absolute_difference_as_percent_of_the_mean_size": 0.7, "mean_absolute_difference_in_changes_between_members_as_percent_of_their_mean_size": 0.7}, "PBEsol against r²SCAN+rVV10": {"on_each_member's_sign": {"agree": 3, "disagree": 0}, "on_each_pair's_order": {"agree": 3, "disagree": 0}, "mean_difference": -0.39, "mean_absolute_difference_as_percent_of_the_mean_size": 13.1, "mean_absolute_difference_in_changes_between_members_as_percent_of_their_mean_size": 8.2}, "LDA against r²SCAN+rVV10": {"on_each_member's_sign": {"agree": 3, "disagree": 0}, "on_each_pair's_order": {"agree": 3, "disagree": 0}, "mean_difference": -0.443, "mean_absolute_difference_as_percent_of_the_mean_size": 14.9, "mean_absolute_difference_in_changes_between_members_as_percent_of_their_mean_size": 6.2}, "HSE06 against r²SCAN+rVV10": {"on_each_member's_sign": {"agree": 3, "disagree": 0}, "on_each_pair's_order": {"agree": 3, "disagree": 0}, "mean_difference": 0.857, "mean_absolute_difference_as_percent_of_the_mean_size": 28.7, "mean_absolute_difference_in_changes_between_members_as_percent_of_their_mean_size": 17.9}}}, {"quantity": "the barrier to uniform reversal by the tetragonal structure, in meV per formula unit", "methods_and_checks": ["DFT, from structures that the learned potential PET-MAD proposed. Each semilocal functional has its own relaxations, and any other method is a single point on those of r²SCAN+rVV10. A barrier is its top over the starting state, so it leaves out the larger climb from any lower structure on the way. Barriers have no measured values. The nearest checks against measurements follow, for r²SCAN+rVV10. The steepest slope of a uniform reversal's energy against its polarisation, on the route where it's least, against the coercive fields along c of (111) HfO2 films with Ce, Y or Zr: 7.7 times as large on 5 values (mark 50%). This missed our marks. Films switch by nuclei and moving walls."], "members": [{"member": "n = 0 (Hf15Zr15Si2O64)", "note": "Its own record lists a doubt. In r²SCAN+rVV10 the band by the tetragonal structure passes through a structure 25 meV per formula unit below both polar states. The barrier that is given counts from the start, and the climb out of that structure is larger.", "r²SCAN+rVV10": 13.7, "r²SCAN": 16.2, "PBEsol": 19.9, "LDA": 19.1, "HSE06": 13.4}, {"member": "n = 1 (Hf15Zr15Si2O63)", "note": "Its own record lists a doubt. In r²SCAN, the top of the route by the tetragonal structure didn't settle, so it has no value there. In r²SCAN the band by the tetragonal structure settled on another way than in r²SCAN+rVV10, so its top isn't counted as this route's barrier.", "r²SCAN+rVV10": 45.0, "PBEsol": 53.1, "LDA": 47.1, "HSE06": 44.9}, {"member": "n = 2 (Hf15Zr15Si2O62)", "note": "Its own record lists a doubt. The cell that is listed as the polar phase is strongly distorted, and lies 25% of the way to the tetragonal phase.", "r²SCAN": 54.1, "PBEsol": 53.2, "LDA": 56.8, "HSE06": 54.5}]}, {"quantity": "the barrier to uniform reversal across the cation planes, in meV per formula unit", "methods_and_checks": ["DFT, from structures that the learned potential PET-MAD proposed. Each semilocal functional has its own relaxations, and any other method is a single point on those of r²SCAN+rVV10. A barrier is its top over the starting state, so it leaves out the larger climb from any lower structure on the way. Barriers have no measured values. The nearest checks against measurements follow, for r²SCAN+rVV10. The steepest slope of a uniform reversal's energy against its polarisation, on the route where it's least, against the coercive fields along c of (111) HfO2 films with Ce, Y or Zr: 7.7 times as large on 5 values (mark 50%). This missed our marks. Films switch by nuclei and moving walls."], "members": [{"member": "n = 0 (Hf15Zr15Si2O64)", "r²SCAN+rVV10": 182.5, "r²SCAN": 195.0, "PBEsol": 181.7, "LDA": 178.7, "HSE06": 210.9}, {"member": "n = 1 (Hf15Zr15Si2O63)", "r²SCAN+rVV10": 185.0, "r²SCAN": 197.5, "PBEsol": 183.6, "LDA": 182.2, "HSE06": 213.1}, {"member": "n = 2 (Hf15Zr15Si2O62)", "note": "Its own record lists a doubt. The cell that is listed as the polar phase is strongly distorted, and lies 25% of the way to the tetragonal phase.", "r²SCAN": 199.3, "PBEsol": 184.2, "LDA": 181.3, "HSE06": 213.7}]}, {"quantity": "the polarisation that reverses by the tetragonal structure, in μC/cm²", "methods_and_checks": ["DFT, from structures that the learned potential PET-MAD proposed. Each semilocal functional has its own relaxations, and any other method is a single point on those of r²SCAN+rVV10. The nearest checks against measurements follow, for r²SCAN+rVV10. The polarisation by the tetragonal route, against spontaneous ones inferred from Y-doped HfO2 films: 12% off on 3 values (mark 20%). This met our marks. That polarisation, against √3 times the remanent one of (111) HfO2 films with Ce, Y or Zr: 2.1 times as large on 5 values (mark 20%); the changes are 46% off; 2 of 2 go the right way. This missed our marks. A remanent value counts only the part of a film that is polar and switches."], "members": [{"member": "n = 0 (Hf15Zr15Si2O64)", "r²SCAN+rVV10": 41.7, "r²SCAN": 39.0, "PBEsol": 43.1, "LDA": 46.1}, {"member": "n = 1 (Hf15Zr15Si2O63)", "r²SCAN+rVV10": 43.2, "r²SCAN": 40.9, "PBEsol": 45.0, "LDA": 47.2}, {"member": "n = 2 (Hf15Zr15Si2O62)", "note": "Its own record lists a doubt. The cell that is listed as the polar phase is strongly distorted, and lies 25% of the way to the tetragonal phase.", "r²SCAN": 37.2, "PBEsol": 40.6, "LDA": 43.1}]}, {"quantity": "the polarisation that reverses across the cation planes, in μC/cm²", "methods_and_checks": ["DFT, from structures that the learned potential PET-MAD proposed. Each semilocal functional has its own relaxations, and any other method is a single point on those of r²SCAN+rVV10. The nearest checks against measurements follow, for r²SCAN+rVV10. The polarisation by the tetragonal route, against spontaneous ones inferred from Y-doped HfO2 films: 12% off on 3 values (mark 20%). This met our marks. That polarisation, against √3 times the remanent one of (111) HfO2 films with Ce, Y or Zr: 2.1 times as large on 5 values (mark 20%); the changes are 46% off; 2 of 2 go the right way. This missed our marks. A remanent value counts only the part of a film that is polar and switches."], "members": [{"member": "n = 0 (Hf15Zr15Si2O64)", "r²SCAN+rVV10": 81.1, "r²SCAN": 83.1, "PBEsol": 80.0, "LDA": 79.2}, {"member": "n = 1 (Hf15Zr15Si2O63)", "r²SCAN+rVV10": 83.9, "r²SCAN": 85.2, "PBEsol": 82.4, "LDA": 82.9}, {"member": "n = 2 (Hf15Zr15Si2O62)", "note": "Its own record lists a doubt. The cell that is listed as the polar phase is strongly distorted, and lies 25% of the way to the tetragonal phase.", "r²SCAN": 80.1, "PBEsol": 77.2, "LDA": 77.0}]}]}